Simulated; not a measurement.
{"series": "On HfF₄(100) with one added HfF₄ unit, one Hf atom takes 1 of an anionic ligand in exchange for the surface's halide", "what_changes": "the ligand", "about": "These values are gathered from the members' own records, and the series may have further members that aren't given here. A pair of members is compared in the methods that have both. The methods disagree on it if two put it in opposite orders, each by more than any stated margin, and it's otherwise too close to tell if one is within that margin. Signs are counted likewise. A percentage is null where the mean size is within the margin. Agreement between methods doesn't show that they're right.", "quantities": [{"quantity": "the energy to take up the last ligand from its acid, in eV", "methods_and_checks": ["A model of a step in thermal atomic layer etching. Materials and reagents are varied systematically, so this pair needn't be a known or workable etch. Each value is the energy of its equation's right side less the left, so a large positive one is a very unfavourable step. What isn't in square brackets is a gas. Each gas is the one written molecule, though some would condense or form dimers, as those of Al and Ga do strongly. Plane-wave PAW DFT, with no zero-point terms. Learned potentials proposed the structures, r²SCAN+rVV10 converged them, and any other method is a single point on those. RPBE has no dispersion term, so can put a state that dispersion binds, as it does a large adsorbed molecule, far too high. This sort missed our check against the temperatures at which chlorosilanes and TiCl₄ begin to etch fluoride powders, which tests only an order. Over 17 cases, the energy of an atom's whole removal from one flat face in r²SCAN+rVV10 put 28 of 38 like pairs (74%) in the measured order, where the mark was 75% and chance gives 50%. Those cases rest on seven slabs, and no other ligand or sort of surface was tested. With two or more ligands on the atom, one search alone can miss a far lower form. "], "members": [{"member": "Br", "note": "[surface] + HBr → [Hf with 1 Br] + HF. It starts from a rebuilt surface, 0.09 eV below the prepared one in r²SCAN+rVV10, in which the Hf atom has 6 F as neighbours. HSE06-D3(BJ), rev-vdW-DF2 and above all RPBE put the prepared surface below the rebuilt one, which shifts their values wherever only one side is rebuilt.", "r²SCAN+rVV10": 0.23, "HSE06-D3(BJ)": 0.12, "ωB97M-V": 0.23}, {"member": "CH₃", "note": "[surface] + CH₄ → [Hf with 1 CH₃] + HF. It starts from a rebuilt surface, 0.09 eV below the prepared one in r²SCAN+rVV10, in which the Hf atom has 6 F as neighbours. HSE06-D3(BJ), rev-vdW-DF2 and above all RPBE put the prepared surface below the rebuilt one, which shifts their values wherever only one side is rebuilt.", "r²SCAN+rVV10": 2.47, "HSE06-D3(BJ)": 2.13, "rev-vdW-DF2": 2.2, "ωB97M-V": 2.4}, {"member": "Cl", "note": "[surface] + HCl → [Hf with 1 Cl] + HF. It starts from a rebuilt surface, 0.09 eV below the prepared one in r²SCAN+rVV10, in which the Hf atom has 6 F as neighbours. HSE06-D3(BJ), rev-vdW-DF2 and above all RPBE put the prepared surface below the rebuilt one, which shifts their values wherever only one side is rebuilt.", "r²SCAN+rVV10": 0.23, "HSE06-D3(BJ)": 0.14, "RPBE": 0.29}, {"member": "C₂H₅", "note": "[surface] + C₂H₆ → [Hf with 1 C₂H₅] + HF. It starts from a rebuilt surface, 0.09 eV below the prepared one in r²SCAN+rVV10, in which the Hf atom has 6 F as neighbours. HSE06-D3(BJ), rev-vdW-DF2 and above all RPBE put the prepared surface below the rebuilt one, which shifts their values wherever only one side is rebuilt.", "r²SCAN+rVV10": 2.26, "HSE06-D3(BJ)": 1.96, "rev-vdW-DF2": 2.03, "ωB97M-V": 2.26}, {"member": "H", "note": "[surface] + H₂ → [Hf with 1 H] + HF. It starts from a rebuilt surface, 0.09 eV below the prepared one in r²SCAN+rVV10, in which the Hf atom has 6 F as neighbours. HSE06-D3(BJ), rev-vdW-DF2 and above all RPBE put the prepared surface below the rebuilt one, which shifts their values wherever only one side is rebuilt. With 1 H, 1 H lies under the surface, and no way there was calculated. So that state's energy isn't that of binding on top.", "r²SCAN+rVV10": 2.1, "HSE06-D3(BJ)": 1.79, "rev-vdW-DF2": 1.94, "ωB97M-V": 2.06}, {"member": "HCOO", "note": "[surface] + HCOOH → [Hf with 1 HCOO] + HF. It starts from a rebuilt surface, 0.09 eV below the prepared one in r²SCAN+rVV10, in which the Hf atom has 6 F as neighbours. HSE06-D3(BJ), rev-vdW-DF2 and above all RPBE put the prepared surface below the rebuilt one, which shifts their values wherever only one side is rebuilt. With 1 HCOO, 1 of the surface's own F has gone to a new site, and that state's energy includes this, on which the methods can differ much.", "r²SCAN+rVV10": -0.65}, {"member": "I", "note": "[surface] + HI → [Hf with 1 I] + HF. It starts from a rebuilt surface, 0.09 eV below the prepared one in r²SCAN+rVV10, in which the Hf atom has 6 F as neighbours. HSE06-D3(BJ), rev-vdW-DF2 and above all RPBE put the prepared surface below the rebuilt one, which shifts their values wherever only one side is rebuilt. With 1 I, 1 of the surface's own F has gone to a new site, and that state's energy includes this, on which the methods can differ much.", "HSE06-D3(BJ)": 0.06, "ωB97M-V": 0.3}, {"member": "Me₂amd", "note": "[surface] + H(Me₂amd) → [Hf with 1 Me₂amd] + HF. It starts from a rebuilt surface, 0.09 eV below the prepared one in r²SCAN+rVV10, in which the Hf atom has 6 F as neighbours. HSE06-D3(BJ), rev-vdW-DF2 and above all RPBE put the prepared surface below the rebuilt one, which shifts their values wherever only one side is rebuilt. Me₂amd is N,N'-dimethylacetamidinate.", "r²SCAN+rVV10": -0.51}, {"member": "NMe₂", "note": "[surface] + HNMe₂ → [Hf with 1 NMe₂] + HF. It starts from a rebuilt surface, 0.09 eV below the prepared one in r²SCAN+rVV10, in which the Hf atom has 6 F as neighbours. HSE06-D3(BJ), rev-vdW-DF2 and above all RPBE put the prepared surface below the rebuilt one, which shifts their values wherever only one side is rebuilt. With 1 NMe₂, the Hf atom has moved 2.2 Å from its place in the rebuilt surface. NMe₂ is dimethylamide.", "r²SCAN+rVV10": 0.53}, {"member": "OCH₃", "note": "[surface] + CH₃OH → [Hf with 1 OCH₃] + HF. It starts from a rebuilt surface, 0.09 eV below the prepared one in r²SCAN+rVV10, in which the Hf atom has 6 F as neighbours. HSE06-D3(BJ), rev-vdW-DF2 and above all RPBE put the prepared surface below the rebuilt one, which shifts their values wherever only one side is rebuilt.", "r²SCAN+rVV10": -0.01, "HSE06-D3(BJ)": -0.02, "rev-vdW-DF2": 0.0, "RPBE": 0.4, "ωB97M-V": -0.04}, {"member": "acac", "note": "[surface] + Hacac → [Hf with 1 acac] + HF. It starts from a rebuilt surface, 0.09 eV below the prepared one in r²SCAN+rVV10, in which the Hf atom has 6 F as neighbours. HSE06-D3(BJ), rev-vdW-DF2 and above all RPBE put the prepared surface below the rebuilt one, which shifts their values wherever only one side is rebuilt. acac is acetylacetonate.", "r²SCAN+rVV10": -1.0, "HSE06-D3(BJ)": -1.35, "ωB97M-V": -1.06}, {"member": "hfac", "note": "[surface] + Hhfac → [Hf with 1 hfac] + HF. It starts from a rebuilt surface, 0.09 eV below the prepared one in r²SCAN+rVV10, in which the Hf atom has 6 F as neighbours. HSE06-D3(BJ), rev-vdW-DF2 and above all RPBE put the prepared surface below the rebuilt one, which shifts their values wherever only one side is rebuilt. With 1 hfac, 1 of the surface's own F has gone to a new site, and that state's energy includes this, on which the methods can differ much. hfac is hexafluoroacetylacetonate.", "ωB97M-V": -0.61}]}, {"quantity": "the energy for the atom to leave with its ligands, in eV", "methods_and_checks": ["A model of a step in thermal atomic layer etching. Materials and reagents are varied systematically, so this pair needn't be a known or workable etch. Each value is the energy of its equation's right side less the left, so a large positive one is a very unfavourable step. What isn't in square brackets is a gas. Each gas is the one written molecule, though some would condense or form dimers, as those of Al and Ga do strongly. Plane-wave PAW DFT, with no zero-point terms. Learned potentials proposed the structures, r²SCAN+rVV10 converged them, and any other method is a single point on those. RPBE has no dispersion term, so can put a state that dispersion binds, as it does a large adsorbed molecule, far too high. This sort missed our check against the temperatures at which chlorosilanes and TiCl₄ begin to etch fluoride powders, which tests only an order. Over 17 cases, the energy of an atom's whole removal from one flat face in r²SCAN+rVV10 put 28 of 38 like pairs (74%) in the measured order, where the mark was 75% and chance gives 50%. Those cases rest on seven slabs, and no other ligand or sort of surface was tested. With two or more ligands on the atom, one search alone can miss a far lower form. "], "members": [{"member": "Br", "note": "[Hf with 1 Br] → [vacancy] + HfF₃Br. It starts from a rebuilt surface, 0.09 eV below the prepared one in r²SCAN+rVV10, in which the Hf atom has 6 F as neighbours. HSE06-D3(BJ), rev-vdW-DF2 and above all RPBE put the prepared surface below the rebuilt one, which shifts their values wherever only one side is rebuilt.", "r²SCAN+rVV10": 2.16, "HSE06-D3(BJ)": 1.59, "rev-vdW-DF2": 1.22, "ωB97M-V": 2.21}, {"member": "CH₃", "note": "[Hf with 1 CH₃] → [vacancy] + HfF₃(CH₃). It starts from a rebuilt surface, 0.09 eV below the prepared one in r²SCAN+rVV10, in which the Hf atom has 6 F as neighbours. HSE06-D3(BJ), rev-vdW-DF2 and above all RPBE put the prepared surface below the rebuilt one, which shifts their values wherever only one side is rebuilt.", "r²SCAN+rVV10": 2.02, "HSE06-D3(BJ)": 1.63, "rev-vdW-DF2": 1.27, "ωB97M-V": 2.07}, {"member": "Cl", "note": "[Hf with 1 Cl] → [vacancy] + HfF₃Cl. It starts from a rebuilt surface, 0.09 eV below the prepared one in r²SCAN+rVV10, in which the Hf atom has 6 F as neighbours. HSE06-D3(BJ), rev-vdW-DF2 and above all RPBE put the prepared surface below the rebuilt one, which shifts their values wherever only one side is rebuilt.", "r²SCAN+rVV10": 2.16, "HSE06-D3(BJ)": 1.58, "rev-vdW-DF2": 1.23, "ωB97M-V": 2.22}, {"member": "C₂H₅", "note": "[Hf with 1 C₂H₅] → [vacancy] + HfF₃(C₂H₅). It starts from a rebuilt surface, 0.09 eV below the prepared one in r²SCAN+rVV10, in which the Hf atom has 6 F as neighbours. HSE06-D3(BJ), rev-vdW-DF2 and above all RPBE put the prepared surface below the rebuilt one, which shifts their values wherever only one side is rebuilt.", "r²SCAN+rVV10": 2.3, "HSE06-D3(BJ)": 1.88, "rev-vdW-DF2": 1.5, "ωB97M-V": 2.31}, {"member": "H", "note": "[Hf with 1 H] → [vacancy] + HfHF₃. It starts from a rebuilt surface, 0.09 eV below the prepared one in r²SCAN+rVV10, in which the Hf atom has 6 F as neighbours. HSE06-D3(BJ), rev-vdW-DF2 and above all RPBE put the prepared surface below the rebuilt one, which shifts their values wherever only one side is rebuilt. With 1 H, 1 H lies under the surface, and no way there was calculated. So that state's energy isn't that of binding on top.", "r²SCAN+rVV10": 2.27, "HSE06-D3(BJ)": 1.77, "rev-vdW-DF2": 1.41, "RPBE": -0.48, "ωB97M-V": 2.21}, {"member": "HCOO", "note": "[Hf with 1 HCOO] → [vacancy] + HfF₃(HCOO). It starts from a rebuilt surface, 0.09 eV below the prepared one in r²SCAN+rVV10, in which the Hf atom has 6 F as neighbours. HSE06-D3(BJ), rev-vdW-DF2 and above all RPBE put the prepared surface below the rebuilt one, which shifts their values wherever only one side is rebuilt. With 1 HCOO, 1 of the surface's own F has gone to a new site, and that state's energy includes this, on which the methods can differ much.", "r²SCAN+rVV10": 3.04, "HSE06-D3(BJ)": 2.56, "rev-vdW-DF2": 2.15, "RPBE": 0.08, "ωB97M-V": 3.11}, {"member": "I", "note": "[Hf with 1 I] → [vacancy] + HfF₃I. It starts from a rebuilt surface, 0.09 eV below the prepared one in r²SCAN+rVV10, in which the Hf atom has 6 F as neighbours. HSE06-D3(BJ), rev-vdW-DF2 and above all RPBE put the prepared surface below the rebuilt one, which shifts their values wherever only one side is rebuilt. With 1 I, 1 of the surface's own F has gone to a new site, and that state's energy includes this, on which the methods can differ much.", "r²SCAN+rVV10": 2.19, "HSE06-D3(BJ)": 1.77, "rev-vdW-DF2": 1.37, "ωB97M-V": 2.28}, {"member": "Me₂amd", "note": "[Hf with 1 Me₂amd] → [vacancy] + HfF₃(Me₂amd). It starts from a rebuilt surface, 0.09 eV below the prepared one in r²SCAN+rVV10, in which the Hf atom has 6 F as neighbours. HSE06-D3(BJ), rev-vdW-DF2 and above all RPBE put the prepared surface below the rebuilt one, which shifts their values wherever only one side is rebuilt.", "r²SCAN+rVV10": 2.92, "HSE06-D3(BJ)": 2.51, "rev-vdW-DF2": 2.13, "RPBE": 0.1, "ωB97M-V": 2.98}, {"member": "NMe₂", "note": "[Hf with 1 NMe₂] → [vacancy] + HfF₃(NMe₂). It starts from a rebuilt surface, 0.09 eV below the prepared one in r²SCAN+rVV10, in which the Hf atom has 6 F as neighbours. HSE06-D3(BJ), rev-vdW-DF2 and above all RPBE put the prepared surface below the rebuilt one, which shifts their values wherever only one side is rebuilt. With 1 NMe₂, the Hf atom has moved 2.2 Å from its place in the rebuilt surface.", "r²SCAN+rVV10": 2.78, "HSE06-D3(BJ)": 2.39, "rev-vdW-DF2": 2.01, "RPBE": 0.17, "ωB97M-V": 2.75}, {"member": "OCH₃", "note": "[Hf with 1 OCH₃] → [vacancy] + HfF₃(OCH₃). It starts from a rebuilt surface, 0.09 eV below the prepared one in r²SCAN+rVV10, in which the Hf atom has 6 F as neighbours. HSE06-D3(BJ), rev-vdW-DF2 and above all RPBE put the prepared surface below the rebuilt one, which shifts their values wherever only one side is rebuilt.", "r²SCAN+rVV10": 2.58, "HSE06-D3(BJ)": 1.94, "rev-vdW-DF2": 1.6, "ωB97M-V": 2.64}, {"member": "acac", "note": "[Hf with 1 acac] → [vacancy] + HfF₃(acac). It starts from a rebuilt surface, 0.09 eV below the prepared one in r²SCAN+rVV10, in which the Hf atom has 6 F as neighbours. HSE06-D3(BJ), rev-vdW-DF2 and above all RPBE put the prepared surface below the rebuilt one, which shifts their values wherever only one side is rebuilt.", "r²SCAN+rVV10": 2.91, "HSE06-D3(BJ)": 2.66, "rev-vdW-DF2": 2.3, "ωB97M-V": 2.95}, {"member": "hfac", "note": "[Hf with 1 hfac] → [vacancy] + HfF₃(hfac). It starts from a rebuilt surface, 0.09 eV below the prepared one in r²SCAN+rVV10, in which the Hf atom has 6 F as neighbours. HSE06-D3(BJ), rev-vdW-DF2 and above all RPBE put the prepared surface below the rebuilt one, which shifts their values wherever only one side is rebuilt. With 1 hfac, 1 of the surface's own F has gone to a new site, and that state's energy includes this, on which the methods can differ much.", "r²SCAN+rVV10": 2.65, "HSE06-D3(BJ)": 2.23, "rev-vdW-DF2": 1.93, "RPBE": 0.01, "ωB97M-V": 2.71}]}, {"quantity": "the energy of the whole removal from this site, in eV", "methods_and_checks": ["A model of a step in thermal atomic layer etching. Materials and reagents are varied systematically, so this pair needn't be a known or workable etch. Each value is the energy of its equation's right side less the left, so a large positive one is a very unfavourable step. What isn't in square brackets is a gas. Each gas is the one written molecule, though some would condense or form dimers, as those of Al and Ga do strongly. Plane-wave PAW DFT, with no zero-point terms. Learned potentials proposed the structures, r²SCAN+rVV10 converged them, and any other method is a single point on those. RPBE has no dispersion term, so can put a state that dispersion binds, as it does a large adsorbed molecule, far too high. This sort missed our check against the temperatures at which chlorosilanes and TiCl₄ begin to etch fluoride powders, which tests only an order. Over 17 cases, the energy of an atom's whole removal from one flat face in r²SCAN+rVV10 put 28 of 38 like pairs (74%) in the measured order, where the mark was 75% and chance gives 50%. Those cases rest on seven slabs, and no other ligand or sort of surface was tested. With two or more ligands on the atom, one search alone can miss a far lower form. "], "members": [{"member": "Br", "note": "[surface] + HBr → [vacancy] + HfF₃Br + HF. It starts from a rebuilt surface, 0.09 eV below the prepared one in r²SCAN+rVV10, in which the Hf atom has 6 F as neighbours. HSE06-D3(BJ), rev-vdW-DF2 and above all RPBE put the prepared surface below the rebuilt one, which shifts their values wherever only one side is rebuilt.", "r²SCAN+rVV10": 2.39, "HSE06-D3(BJ)": 1.71, "ωB97M-V": 2.44}, {"member": "CH₃", "note": "[surface] + CH₄ → [vacancy] + HfF₃(CH₃) + HF. It starts from a rebuilt surface, 0.09 eV below the prepared one in r²SCAN+rVV10, in which the Hf atom has 6 F as neighbours. HSE06-D3(BJ), rev-vdW-DF2 and above all RPBE put the prepared surface below the rebuilt one, which shifts their values wherever only one side is rebuilt.", "r²SCAN+rVV10": 4.49, "HSE06-D3(BJ)": 3.76, "rev-vdW-DF2": 3.47, "ωB97M-V": 4.47}, {"member": "Cl", "note": "[surface] + HCl → [vacancy] + HfF₃Cl + HF. It starts from a rebuilt surface, 0.09 eV below the prepared one in r²SCAN+rVV10, in which the Hf atom has 6 F as neighbours. HSE06-D3(BJ), rev-vdW-DF2 and above all RPBE put the prepared surface below the rebuilt one, which shifts their values wherever only one side is rebuilt.", "r²SCAN+rVV10": 2.39, "HSE06-D3(BJ)": 1.73, "rev-vdW-DF2": 1.47, "ωB97M-V": 2.44}, {"member": "C₂H₅", "note": "[surface] + C₂H₆ → [vacancy] + HfF₃(C₂H₅) + HF. It starts from a rebuilt surface, 0.09 eV below the prepared one in r²SCAN+rVV10, in which the Hf atom has 6 F as neighbours. HSE06-D3(BJ), rev-vdW-DF2 and above all RPBE put the prepared surface below the rebuilt one, which shifts their values wherever only one side is rebuilt.", "r²SCAN+rVV10": 4.56, "HSE06-D3(BJ)": 3.84, "rev-vdW-DF2": 3.54, "ωB97M-V": 4.57}, {"member": "H", "note": "[surface] + H₂ → [vacancy] + HfHF₃ + HF. It starts from a rebuilt surface, 0.09 eV below the prepared one in r²SCAN+rVV10, in which the Hf atom has 6 F as neighbours. HSE06-D3(BJ), rev-vdW-DF2 and above all RPBE put the prepared surface below the rebuilt one, which shifts their values wherever only one side is rebuilt.", "r²SCAN+rVV10": 4.37, "HSE06-D3(BJ)": 3.56, "rev-vdW-DF2": 3.35, "ωB97M-V": 4.27}, {"member": "HCOO", "note": "[surface] + HCOOH → [vacancy] + HfF₃(HCOO) + HF. It starts from a rebuilt surface, 0.09 eV below the prepared one in r²SCAN+rVV10, in which the Hf atom has 6 F as neighbours. HSE06-D3(BJ), rev-vdW-DF2 and above all RPBE put the prepared surface below the rebuilt one, which shifts their values wherever only one side is rebuilt.", "r²SCAN+rVV10": 2.39, "HSE06-D3(BJ)": 1.81, "rev-vdW-DF2": 1.52, "ωB97M-V": 2.42}, {"member": "I", "note": "[surface] + HI → [vacancy] + HfF₃I + HF. It starts from a rebuilt surface, 0.09 eV below the prepared one in r²SCAN+rVV10, in which the Hf atom has 6 F as neighbours. HSE06-D3(BJ), rev-vdW-DF2 and above all RPBE put the prepared surface below the rebuilt one, which shifts their values wherever only one side is rebuilt.", "r²SCAN+rVV10": 2.52, "HSE06-D3(BJ)": 1.83, "rev-vdW-DF2": 1.63, "ωB97M-V": 2.59}, {"member": "Me₂amd", "note": "[surface] + H(Me₂amd) → [vacancy] + HfF₃(Me₂amd) + HF. It starts from a rebuilt surface, 0.09 eV below the prepared one in r²SCAN+rVV10, in which the Hf atom has 6 F as neighbours. HSE06-D3(BJ), rev-vdW-DF2 and above all RPBE put the prepared surface below the rebuilt one, which shifts their values wherever only one side is rebuilt.", "r²SCAN+rVV10": 2.41, "HSE06-D3(BJ)": 1.74, "rev-vdW-DF2": 1.51, "ωB97M-V": 2.41}, {"member": "NMe₂", "note": "[surface] + HNMe₂ → [vacancy] + HfF₃(NMe₂) + HF. It starts from a rebuilt surface, 0.09 eV below the prepared one in r²SCAN+rVV10, in which the Hf atom has 6 F as neighbours. HSE06-D3(BJ), rev-vdW-DF2 and above all RPBE put the prepared surface below the rebuilt one, which shifts their values wherever only one side is rebuilt.", "r²SCAN+rVV10": 3.31, "HSE06-D3(BJ)": 2.65, "rev-vdW-DF2": 2.32, "ωB97M-V": 3.36}, {"member": "OCH₃", "note": "[surface] + CH₃OH → [vacancy] + HfF₃(OCH₃) + HF. It starts from a rebuilt surface, 0.09 eV below the prepared one in r²SCAN+rVV10, in which the Hf atom has 6 F as neighbours. HSE06-D3(BJ), rev-vdW-DF2 and above all RPBE put the prepared surface below the rebuilt one, which shifts their values wherever only one side is rebuilt.", "r²SCAN+rVV10": 2.57, "HSE06-D3(BJ)": 1.92, "rev-vdW-DF2": 1.6, "ωB97M-V": 2.6}, {"member": "acac", "note": "[surface] + Hacac → [vacancy] + HfF₃(acac) + HF. It starts from a rebuilt surface, 0.09 eV below the prepared one in r²SCAN+rVV10, in which the Hf atom has 6 F as neighbours. HSE06-D3(BJ), rev-vdW-DF2 and above all RPBE put the prepared surface below the rebuilt one, which shifts their values wherever only one side is rebuilt.", "r²SCAN+rVV10": 1.91, "HSE06-D3(BJ)": 1.31, "ωB97M-V": 1.89}, {"member": "hfac", "note": "[surface] + Hhfac → [vacancy] + HfF₃(hfac) + HF. It starts from a rebuilt surface, 0.09 eV below the prepared one in r²SCAN+rVV10, in which the Hf atom has 6 F as neighbours. HSE06-D3(BJ), rev-vdW-DF2 and above all RPBE put the prepared surface below the rebuilt one, which shifts their values wherever only one side is rebuilt.", "r²SCAN+rVV10": 2.08, "HSE06-D3(BJ)": 1.49, "rev-vdW-DF2": 1.25, "ωB97M-V": 2.09}]}, {"quantity": "the energy of the whole removal from the bulk crystal, in eV", "methods_and_checks": ["A model of a step in thermal atomic layer etching. Materials and reagents are varied systematically, so this pair needn't be a known or workable etch. Each value is the energy of its equation's right side less the left, so a large positive one is a very unfavourable step. What isn't in square brackets is a gas. Each gas is the one written molecule, though some would condense or form dimers, as those of Al and Ga do strongly. Plane-wave PAW DFT, with no zero-point terms. Learned potentials proposed the structures, r²SCAN+rVV10 converged them, and any other method is a single point on those. RPBE has no dispersion term, so can put a state that dispersion binds, as it does a large adsorbed molecule, far too high. This sort missed our check against the temperatures at which chlorosilanes and TiCl₄ begin to etch fluoride powders, which tests only an order. Over 17 cases, the energy of an atom's whole removal from one flat face in r²SCAN+rVV10 put 28 of 38 like pairs (74%) in the measured order, where the mark was 75% and chance gives 50%. Those cases rest on seven slabs, and no other ligand or sort of surface was tested. With two or more ligands on the atom, one search alone can miss a far lower form. "], "members": [{"member": "Br", "note": "[Hf's share of the crystal] + HBr → HfF₃Br + HF.", "r²SCAN+rVV10": 2.9, "HSE06-D3(BJ)": 2.49, "rev-vdW-DF2": 2.19, "RPBE": 0.7, "ωB97M-V": 2.95}, {"member": "CH₃", "note": "[Hf's share of the crystal] + CH₄ → HfF₃(CH₃) + HF.", "r²SCAN+rVV10": 5.0, "HSE06-D3(BJ)": 4.53, "rev-vdW-DF2": 4.18, "RPBE": 2.68, "ωB97M-V": 4.98}, {"member": "Cl", "note": "[Hf's share of the crystal] + HCl → HfF₃Cl + HF.", "r²SCAN+rVV10": 2.91, "HSE06-D3(BJ)": 2.5, "rev-vdW-DF2": 2.18, "RPBE": 0.69, "ωB97M-V": 2.95}, {"member": "C₂H₅", "note": "[Hf's share of the crystal] + C₂H₆ → HfF₃(C₂H₅) + HF.", "r²SCAN+rVV10": 5.07, "HSE06-D3(BJ)": 4.61, "rev-vdW-DF2": 4.25, "RPBE": 2.8, "ωB97M-V": 5.07}, {"member": "H", "note": "[Hf's share of the crystal] + H₂ → HfHF₃ + HF.", "r²SCAN+rVV10": 4.88, "HSE06-D3(BJ)": 4.34, "rev-vdW-DF2": 4.06, "RPBE": 2.47, "ωB97M-V": 4.77}, {"member": "HCOO", "note": "[Hf's share of the crystal] + HCOOH → HfF₃(HCOO) + HF.", "r²SCAN+rVV10": 2.91, "HSE06-D3(BJ)": 2.58, "rev-vdW-DF2": 2.23, "RPBE": 0.89, "ωB97M-V": 2.93}, {"member": "I", "note": "[Hf's share of the crystal] + HI → HfF₃I + HF.", "r²SCAN+rVV10": 3.04, "HSE06-D3(BJ)": 2.6, "rev-vdW-DF2": 2.34, "RPBE": 0.83, "ωB97M-V": 3.09}, {"member": "Me₂amd", "note": "[Hf's share of the crystal] + H(Me₂amd) → HfF₃(Me₂amd) + HF.", "r²SCAN+rVV10": 2.92, "HSE06-D3(BJ)": 2.52, "rev-vdW-DF2": 2.22, "RPBE": 0.94, "ωB97M-V": 2.92}, {"member": "NMe₂", "note": "[Hf's share of the crystal] + HNMe₂ → HfF₃(NMe₂) + HF.", "r²SCAN+rVV10": 3.83, "HSE06-D3(BJ)": 3.42, "rev-vdW-DF2": 3.03, "RPBE": 1.66, "ωB97M-V": 3.87}, {"member": "OCH₃", "note": "[Hf's share of the crystal] + CH₃OH → HfF₃(OCH₃) + HF.", "r²SCAN+rVV10": 3.09, "HSE06-D3(BJ)": 2.7, "rev-vdW-DF2": 2.31, "RPBE": 0.9, "ωB97M-V": 3.1}, {"member": "acac", "note": "[Hf's share of the crystal] + Hacac → HfF₃(acac) + HF.", "r²SCAN+rVV10": 2.43, "HSE06-D3(BJ)": 2.09, "rev-vdW-DF2": 1.8, "RPBE": 0.53, "ωB97M-V": 2.39}, {"member": "hfac", "note": "[Hf's share of the crystal] + Hhfac → HfF₃(hfac) + HF.", "r²SCAN+rVV10": 2.59, "HSE06-D3(BJ)": 2.27, "rev-vdW-DF2": 1.96, "RPBE": 0.69, "ωB97M-V": 2.6}], "agreement": {"margin": 0.03, "all methods but RPBE": {"on_each_member's_sign": {"agree": 12, "disagree": 0}, "on_each_pair's_order": {"agree": 58, "disagree": 0, "too_close_to_tell": 8}}, "all methods": {"on_each_member's_sign": {"agree": 12, "disagree": 0}, "on_each_pair's_order": {"agree": 53, "disagree": 4, "too_close_to_tell": 9}}, "HSE06-D3(BJ) against r²SCAN+rVV10": {"on_each_member's_sign": {"agree": 12, "disagree": 0}, "on_each_pair's_order": {"agree": 59, "disagree": 0, "too_close_to_tell": 7}, "mean_difference": -0.41, "mean_absolute_difference_as_percent_of_the_mean_size": 11.8, "mean_absolute_difference_in_changes_between_members_as_percent_of_their_mean_size": 6.9}, "rev-vdW-DF2 against r²SCAN+rVV10": {"on_each_member's_sign": {"agree": 12, "disagree": 0}, "on_each_pair's_order": {"agree": 59, "disagree": 0, "too_close_to_tell": 7}, "mean_difference": -0.735, "mean_absolute_difference_as_percent_of_the_mean_size": 21.2, "mean_absolute_difference_in_changes_between_members_as_percent_of_their_mean_size": 7.9}, "ωB97M-V against r²SCAN+rVV10": {"on_each_member's_sign": {"agree": 12, "disagree": 0}, "on_each_pair's_order": {"agree": 59, "disagree": 0, "too_close_to_tell": 7}, "mean_difference": 0.00417, "mean_absolute_difference_as_percent_of_the_mean_size": 0.9, "mean_absolute_difference_in_changes_between_members_as_percent_of_their_mean_size": 4.7}, "RPBE against r²SCAN+rVV10": {"on_each_member's_sign": {"agree": 12, "disagree": 0}, "on_each_pair's_order": {"agree": 54, "disagree": 3, "too_close_to_tell": 9}, "mean_difference": -2.15, "mean_absolute_difference_as_percent_of_the_mean_size": 62.0, "mean_absolute_difference_in_changes_between_members_as_percent_of_their_mean_size": 18.0}}}]}